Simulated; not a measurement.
{"formula": "ZnAlPSe", "space_group": "R3m", "property": "a calculation that gave no result", "of": {"calculation": "a switching path"}, "method": {"name": "a switching path, for the crystal as relaxed in r²SCAN", "program": "The DFT code for the ground state"}, "notes": ["The remaining notes are on the crystal's structure and ground state.", "The gap in r²SCAN is typically 20 to 30% too narrow, by our tests."], "structure": {"cell": {"a": 3.924, "c": 19.337}, "sites": [["Zn", "3a", 0, 0, 0], ["Al", "3a", 0, 0, 0.4908], ["P", "3a", 0, 0, 0.1207], ["Se", "3a", 0, 0, 0.617]], "relaxed_in": "r²SCAN", "starting_structure": "a calculated one, made by putting other elements into a structure from the Materials Project or the Crystallography Open Database and relaxing it with the learned potential PET-OMat"}, "ground_state": {"method": "r²SCAN", "program": "dft", "energy_above_hull_meV_per_atom": 9, "magnetic_order": "none"}, "notes_on_the_results": {"notes": ["The polarisation would be the change from a reference, a non-polar structure halfway to the reversed crystal, and each one that DFT was given couldn't be relaxed, or changed too far as it relaxed. The search found only far references, which take a large shear, or a shift of over 1.2 Å for some atom or 0.56 Å as a root mean square. A real crystal may well not switch by so long a route."]}, "run_times": {"this_calculation": ["r²SCAN relaxation, 2 runs (4 atoms): 13 s (500 k-points, 6 steps) and 22 s (108 k-points, 19 steps) on 4 vCPUs (AMD EPYC).", "r²SCAN relaxation (4 atoms, 2,916 k-points, 4 steps): 8 s on 16 vCPUs (AMD EPYC).", "Together these used 4.5 vCPU-minutes."]}}